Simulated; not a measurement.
{"series": "Competing phases: rutile TiO₂ with n times 1 B for Ti and 1 Ta for Ti, in the lowest arrangement found, stress-free", "what_changes": "the share", "about": "These values are gathered from the members' own records, and the series may have further members that aren't given here. A pair of members is compared in the methods that have both. The methods disagree on it if two put it in opposite orders, each by more than any stated margin, and it's otherwise too close to tell if one is within that margin. Signs are counted likewise. A percentage is null where the mean size is within the margin. Agreement between methods doesn't show that they're right.", "quantities": [{"quantity": "the anatase phase's energy over the rutile one's, in meV per formula unit", "methods_and_checks": [{"for": ["n = 0"], "about": "DFT in VASP at 0 K, in small ordered cells, from structures that the learned potential PET-MAD proposed. Each functional has its own relaxations, but for HSE06, which is on the r²SCAN+rVV10 structures. Of the checks against measurements that bear on such cells, r²SCAN+rVV10 passed none and missed 1, as the members' records say. Every method here puts undoped anatase, brookite and α-PbO₂-type TiO₂ below rutile, though all three are measured to lie above it."}, {"for": ["n = 1 in 16 formula units, Ti₁₄BTaO₃₂", "n = 1 in 8 formula units, Ti₆BTaO₁₆"], "about": "DFT in VASP at 0 K, in small ordered cells, from structures that the learned potential PET-MAD proposed. Each functional has its own relaxations, but for HSE06, which is on the r²SCAN+rVV10 structures. Of the checks against measurements that bear on such cells, r²SCAN+rVV10 passed none and missed 1, as the members' records say. A doped cell is one arrangement in one shape of cell, either of which can decide the sign of a change. Every method here puts undoped anatase, brookite and α-PbO₂-type TiO₂ below rutile, though all three are measured to lie above it."}], "members": [{"member": "n = 0", "r²SCAN+rVV10": -4.3, "PBEsol": -62.8, "LDA": -34.6, "HSE06": -91.3}, {"member": "n = 1 in 16 formula units, Ti₁₄BTaO₃₂", "r²SCAN+rVV10": 16.2, "PBEsol": -37.7, "LDA": -9.9, "HSE06": -66.3}, {"member": "n = 1 in 8 formula units, Ti₆BTaO₁₆", "r²SCAN+rVV10": 35.5, "PBEsol": -13.4, "LDA": 14.7, "HSE06": -37.1}], "agreement": {"margin": 1.5, "all methods": {"on_each_member's_sign": {"agree": 1, "disagree": 2}, "on_each_pair's_order": {"agree": 3, "disagree": 0}}, "PBEsol against r²SCAN+rVV10": {"on_each_member's_sign": {"agree": 1, "disagree": 2}, "on_each_pair's_order": {"agree": 3, "disagree": 0}, "mean_difference": -53.8, "mean_absolute_difference_as_percent_of_the_mean_size": 288.0, "mean_absolute_difference_in_changes_between_members_as_percent_of_their_mean_size": 24.1}, "LDA against r²SCAN+rVV10": {"on_each_member's_sign": {"agree": 2, "disagree": 1}, "on_each_pair's_order": {"agree": 3, "disagree": 0}, "mean_difference": -25.7, "mean_absolute_difference_as_percent_of_the_mean_size": 137.9, "mean_absolute_difference_in_changes_between_members_as_percent_of_their_mean_size": 23.9}, "HSE06 against r²SCAN+rVV10": {"on_each_member's_sign": {"agree": 1, "disagree": 2}, "on_each_pair's_order": {"agree": 3, "disagree": 0}, "mean_difference": -80.7, "mean_absolute_difference_as_percent_of_the_mean_size": 432.3, "mean_absolute_difference_in_changes_between_members_as_percent_of_their_mean_size": 36.2}}}, {"quantity": "the α-PbO₂-type phase's energy over the rutile one's, in meV per formula unit", "methods_and_checks": [{"for": ["n = 0"], "about": "DFT in VASP at 0 K, in small ordered cells, from structures that the learned potential PET-MAD proposed. Each functional has its own relaxations, but for HSE06, which is on the r²SCAN+rVV10 structures. Of the checks against measurements that bear on such cells, r²SCAN+rVV10 passed none and missed 1, as the members' records say. Every method here puts undoped anatase, brookite and α-PbO₂-type TiO₂ below rutile, though all three are measured to lie above it."}, {"for": ["n = 1 in 16 formula units, Ti₁₄BTaO₃₂", "n = 1 in 8 formula units, Ti₆BTaO₁₆"], "about": "DFT in VASP at 0 K, in small ordered cells, from structures that the learned potential PET-MAD proposed. Each functional has its own relaxations, but for HSE06, which is on the r²SCAN+rVV10 structures. Of the checks against measurements that bear on such cells, r²SCAN+rVV10 passed none and missed 1, as the members' records say. A doped cell is one arrangement in one shape of cell, either of which can decide the sign of a change. Every method here puts undoped anatase, brookite and α-PbO₂-type TiO₂ below rutile, though all three are measured to lie above it."}], "members": [{"member": "n = 0", "r²SCAN+rVV10": -26.6, "PBEsol": -22.4, "LDA": -28.5, "HSE06": -6.2}, {"member": "n = 1 in 16 formula units, Ti₁₄BTaO₃₂", "r²SCAN+rVV10": -10.1, "PBEsol": -5.8, "LDA": -12.8, "HSE06": 7.7}, {"member": "n = 1 in 8 formula units, Ti₆BTaO₁₆", "r²SCAN+rVV10": 1.3, "PBEsol": 5.5, "LDA": -1.7, "HSE06": 18.5}], "agreement": {"margin": 1.5, "all methods": {"on_each_member's_sign": {"agree": 1, "disagree": 2}, "on_each_pair's_order": {"agree": 3, "disagree": 0}}, "PBEsol against r²SCAN+rVV10": {"on_each_member's_sign": {"agree": 2, "disagree": 0, "too_close_to_tell": 1}, "on_each_pair's_order": {"agree": 3, "disagree": 0}, "mean_difference": 4.23, "mean_absolute_difference_as_percent_of_the_mean_size": 33.4, "mean_absolute_difference_in_changes_between_members_as_percent_of_their_mean_size": 0.4}, "LDA against r²SCAN+rVV10": {"on_each_member's_sign": {"agree": 2, "disagree": 0, "too_close_to_tell": 1}, "on_each_pair's_order": {"agree": 3, "disagree": 0}, "mean_difference": -2.53, "mean_absolute_difference_as_percent_of_the_mean_size": 20.0, "mean_absolute_difference_in_changes_between_members_as_percent_of_their_mean_size": 3.9}, "HSE06 against r²SCAN+rVV10": {"on_each_member's_sign": {"agree": 1, "disagree": 1, "too_close_to_tell": 1}, "on_each_pair's_order": {"agree": 3, "disagree": 0}, "mean_difference": 18.5, "mean_absolute_difference_as_percent_of_the_mean_size": 145.8, "mean_absolute_difference_in_changes_between_members_as_percent_of_their_mean_size": 11.5}}}]}